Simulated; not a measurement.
{"formula": "RbCrOsO6", "space_group": "P312", "property": "Mössbauer parameters", "of": {"nucleus": "189Os"}, "method": {"name": "r²SCAN", "program": "dft", "known_error": "These runs use the DFT code's usual PAW data, as the ground state did."}, "notes": ["The parameters are for atoms at rest. Velocities are for the γ ray of 36.2 keV. The coupling is eQVzz, for the ground level's tabulated quadrupole moment Q of +860 mb (Stone, IAEA, INDC(NDS)-0833, 2021).", "The hyperfine field rests on the calculated magnetic order, leaves out its orbital and dipolar parts, which can be as large, and isn't given as a value. It has hardly been tested at this nucleus, and may be several times off.", "The isomer shift is against a source of ¹⁸⁹Ir, from the density at the nucleus by a straight line that is fitted to the measured shifts of 5 sites. So few sites, none of them in an alloy, make the known error itself unsure, and three of them are complex ions, which we calculated in salts of our own choice. We haven't compared this nucleus's calculated couplings with measured ones.", "Spin–orbit coupling is left out, which can move the gradients at and beside Os. In our tests it moved some heavy elements' by next to nothing, and Bi's in Bi₂Se₃ by over half.", "The gradients are those of the magnetic state, whose order, uneven filling of the orbitals or slight distortion can give a site a gradient or an asymmetry that the structure's symmetry forbids.", "The remaining notes are on the crystal's structure and ground state.", "r²SCAN can choose the wrong magnetic order, or give one to a crystal that really has none."], "caution": "The crystal's structure or ground state is in some doubt; see the notes after the results.", "values": {"sites": {"Os": {"isomer_shift_mm_per_s": -2.1, "quadrupole_coupling_mm_per_s": 6.3, "Vzz_1e21_V_per_m2": 8.84, "asymmetry": 0.32, "Vzz_axis": "along c", "contact_hyperfine_field_T": null}}}, "structure": {"cell": {"a": 5.116, "c": 6.22}, "sites": [["Rb", "1a", 0, 0, 0], ["Cr", "1d", "1/3", "2/3", 0.5], ["Os", "1f", "2/3", "1/3", 0.5], ["O", "6l", 0.3955, 0.0083, 0.6678]], "relaxed_in": "r²SCAN", "starting_structure": "a calculated one from the Alexandria database"}, "ground_state": {"method": "r²SCAN", "program": "dft", "energy_above_hull_meV_per_atom": 103, "magnetic_order": "antiferromagnetic", "kind_of_order_is_decided_in_this_method": false}, "notes_on_the_results": {"notes": ["At Os the calculation gives a contact hyperfine field of size 1.9 T.", "By Löwdin's projections in the DFT code, Os's d orbitals hold 5.46 electrons, and dxy + dx²−y² − (dxz + dyz)/2 − dz² is +0.10, with z along the axis of Vzz. These counts move charge from anions to cations, so they compare only between sites with like neighbours, and to about 0.03 electron. A positive imbalance makes Vzz more positive, but uneven p orbitals, which aren't counted, often outweigh it.", "The remaining notes are on the crystal's structure and ground state.", "The magnetic order is undecided, since the states that were compared may fill their orbitals differently.", "In its magnetic order, a distortion shifts atoms by up to 0.02 Å, which is averaged out in the structure that is given.", "The ground state's band edges weren't searched for again with spin–orbit coupling, so its gap with that may be too wide.", "Without a U, the gap in r²SCAN of a compound with moments on an open d shell can be several times too narrow."]}, "run_times": {"this_property": ["r²SCAN single point with electric field gradients (36 atoms, 75 k-points, spin-polarised): 38 s on 16 vCPUs (Intel Xeon).", "r²SCAN single point (36 atoms, 75 k-points, spin-polarised): 3.6 min on 16 vCPUs (Intel Xeon).", "Together these used 68 vCPU-minutes."]}}